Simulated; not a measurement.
{"subject": "A step of wet etching: the Si–C bond of Si(OH)₃–CH₃, attacked in water by F⁻, with 1 further water molecule", "context": "The cluster is a free molecule that stands for one site of a low-k organosilicate, with no lattice to hold it. The etchant is met in ammonium fluoride and buffered HF. Clusters and etchants are crossed systematically, so this needn't be a workable etch, and one step's rate isn't a film's etch rate.", "cluster_smiles": "O[Si:1](O)(O)[CH3:2]", "etchant_smiles": "[F-:3]", "numbered_atoms": "1 is the centre, 2 leaves it, and 3 or an atom like it attacks. Protons on N, O, S and halogens are free to move, so the names are of the starting forms.", "total_charge": -1, "method": {"search": "A learned potential (OrbMol-v2), with a correction for the solvent that we fitted to DFT, searched at random for the complexes, intermediates and saddles, with protons passing directly or by way of the other molecules. It kept only paths on which the named etchant breaks the named bond, though a water may bind the centre too, and which leave the cluster's other bonds whole. So an attack by another of the molecules, on another bond or on a capping group may be faster. Most of that search ran on a quicker network that we taught to copy the potential, which then refined the lowest. All structures are closed shells, so no path by way of radicals, or of the solid's own electrons and holes, was searched.", "structures_and_vibrations": "B3LYP-D4 in PySCF, in a C-PCM continuum of water with SMD's radii (but at least 2 Å for metals), then converged the lowest candidates, followed each saddle downhill to both its ends by relaxations in short steps, and gave the vibrations, by differences of its forces. Its basis is def2-SVP on H to F, and def2-TZVP on heavier atoms without the main groups' f functions, with diffuse functions on N, chalcogens and halogens. Every structure, vibration and energy here is from DFT or beyond. ", "energies": "Final energies are single points by PySCF, in the def2-TZVPD basis with density fitting, in SMD's continuum of water at 25 °C, with SMD18's radii for Br and I and at least 2 Å for each metal. Elements past Kr have def2's scalar-relativistic core potentials, and there is no other relativity, no spin–orbit coupling and no counterpoise correction. The second continuum is C-PCM, with 1.2 times the van der Waals radii (1.32 Å for H, and at least 2.4 Å for metals) and no surface tensions. The values in a vacuum are on the same structures. There most ions with two or more negative charges don't bind their last electrons, which only the basis holds in. CCSD(T) is a composite estimate of its basis limit in a vacuum, with ωB97M-V's solvation energy added: Hartree–Fock in quadruple zeta, MP2's correlation extrapolated from triple and quadruple zeta (both by PySCF), and Psi4's DLPNO-CCSD(T) less its local MP2 in triple zeta, with its normal cut-offs, but for a tight one on pairs and looser ones on triples. The bases are jun-cc-pV(n+d)Z for H, B to F and Al to Cl, cc-pwCVnZ for the d block, and aug-cc-pwCVnZ less its highest diffuse shell for the heavier p block, with core potentials from Cu on. The d block's outer cores and the heavier p block's d shells are correlated, and other cores are frozen. On 14 small reactions of ours, the local approximation was 0.014 eV (0.6% of their mean size) from canonical CCSD(T) on average, and at most 0.04 eV (3%), and bound every complex a little too weakly.", "charges_and_bond_orders": "Charges, Wiberg's bond orders (both in intrinsic atomic orbitals) and frontier levels are ωB97M-V's in SMD. Atoms are numbered by their lines in that point's own structure, and angles are in degrees.", "free_energies": "A free energy adds to each method's energy the zero-point and thermal terms of a rigid rotor and harmonic oscillator, with Grimme's free-rotor entropy for soft modes, at 1 mol/L. Each state is the lowest arrangement that was found for it, with no symmetry number or entropy of conformers, so values are for one bond. Changes of conformer and of hydrogen bonds, the moves of protons away from an intermediate's centre or within the reactants' and products' complexes, and a metal's uptake of water are all taken to be fast.", "barriers_and_rates": "The barrier is the largest rise in free energy along the path, from the separate reactants, their complex, or any intermediate that is reached before that rise's top. B3LYP-D4, with estimated thermal terms, judges which minima off the path are so reached. But where such a minimum seemed deep enough to raise the barrier, and its way in lay within about 30 kJ/mol of that top, ωB97M-V at 25 °C settles it for all methods. Every method's barrier is along the path that is lowest by ωB97M-V, which needn't be its own lowest. Rates are Eyring's, with no tunnelling or recrossing. The continuum is that of pure water at 25 °C at every temperature, which is a rough stand-in for a hot or concentrated bath, and its own entropy is counted in the energy. Bringing molecules together costs a gas's entropy here, so a barrier from the separate reactants probably grows too fast with temperature, by roughly 15 kJ/mol in 100 K, and these rates give no reliable activation energy."}, "known_errors": "These calculations missed their check against measurements, in every method. On 31 measured rates of molecules in water, ωB97M-V's barriers are 13 kJ/mol (17%) off on average, which is over a hundredfold in rate. It orders 49 of 53 clearly different pairs of molecules' rates rightly, but its differences are about as far off as the measured ones are large. Against 19 etch rates of Si, Ge and their compounds, each taken as one site's barrier, it's 27 kJ/mol (30%) off, and orders only 16 of 21 clear pairs rightly, so it doesn't predict selectivities. Its 22 activation energies are 30 kJ/mol (51%) too low on average. No molecule tested an oxidation, fluoride's attack on Si, or any bond of Si or Ge but Si–O, and nothing tested HfO₂, ZrO₂, a low-k film or any III–V compound but AlN. The continuum alone hydrates a small ion too weakly, so with few waters the separate reactants lie too high, by tens of kJ/mol where there are none, and the levels above them are too low. The barrier can still be much higher, with so little water to carry a proton or hydrate the group that leaves. In our own tests, three new searches in place of the one, with an earlier and less thorough way of following them up, moved 102 barriers by 4 kJ/mol (6%) on average, 13 of them by over 10, and by at most 26. Converging and vibrating the structures again in a triple-zeta basis on every atom moved 21 smaller cases' barriers by 1.2 kJ/mol (1.4%) on average, and by at most 4. The forces leave out the grid's response. Adding it, on a finer grid, moved 34 structures' free energies by 0.3 kJ/mol on average (0.4% of a typical barrier), and by at most 3.", "separate_reactants": {"about": "The zero of every level is the cluster alone at 1 mol/L, and the etchant together with its waters at 1 mol/L, each in the continuum.", "cluster": {"centre": "Si2", "centre's_charge": 1.86, "centre's_neighbours": [{"atoms": "Si2–C1", "group": "CH₃, which leaves", "length_ang": 1.842, "bond_order": 0.79, "charge": -0.95}, {"atoms": "Si2–O3", "group": "OH", "length_ang": 1.65, "bond_order": 0.74, "charge": -0.92, "hydrogen_bonds_accepted": 0, "angle_from_the_leaving_atom": 114}, {"atoms": "Si2–O4", "group": "OH", "length_ang": 1.65, "bond_order": 0.74, "charge": -0.92, "hydrogen_bonds_accepted": 0, "angle_from_the_leaving_atom": 114}, {"atoms": "Si2–O5", "group": "OH", "length_ang": 1.651, "bond_order": 0.75, "charge": -0.92, "hydrogen_bonds_accepted": 0, "angle_from_the_leaving_atom": 106}], "highest_filled_eV": -11.13, "lowest_empty_eV": 0.699}, "etchant_with_its_waters": {"molecules": "F⁻ + H₂O", "highest_filled_eV": -10.599}}, "mechanism": "associative: the centre takes a new group, and the bond breaks afterwards", "lowest_path_found": [{"point": "the reactants' complex", "molecules": "SiCH₆O₃ + F⁻ + H₂O", "free_energy_at_25_C_kJ_per_mol": {"ωB97M-V": -10.3, "PBE0-D3(BJ)": -13.8, "r²SCAN-D4": -18.6, "LC-ωPBE-D3(BJ)": -6.6, "CCSD(T)": -10.6, "ωB97M-V in C-PCM": -13.5}, "energy_without_thermal_terms_by_ωB97M-V_kJ_per_mol": -58.9, "centre": "Si2", "centre's_charge": 1.83, "centre's_neighbours": [{"atoms": "Si2–C5", "group": "CH₃, which leaves", "length_ang": 1.846, "bond_order": 0.8, "charge": -0.94}, {"atoms": "Si2–O1", "group": "OH", "length_ang": 1.636, "bond_order": 0.79, "charge": -0.97, "hydrogen_bonds_accepted": 0, "angle_from_the_leaving_atom": 109}, {"atoms": "Si2–O3", "group": "OH", "length_ang": 1.645, "bond_order": 0.76, "charge": -0.95, "hydrogen_bonds_accepted": 0, "angle_from_the_leaving_atom": 109}, {"atoms": "Si2–O4", "group": "OH", "length_ang": 1.668, "bond_order": 0.7, "charge": -0.93, "hydrogen_bonds_accepted": 0, "angle_from_the_leaving_atom": 111}]}, {"point": "saddle 1", "what": "Between the two ends of its descents, Si2–F6 forms.", "unstable_mode_per_cm": "155i", "that_mode_mostly_changes": ["Si2–F6"], "free_energy_at_25_C_kJ_per_mol": {"ωB97M-V": 14.2, "PBE0-D3(BJ)": 21.3, "r²SCAN-D4": 13.2, "LC-ωPBE-D3(BJ)": 23.3, "CCSD(T)": 14.6, "ωB97M-V in C-PCM": 18.6}, "energy_without_thermal_terms_by_ωB97M-V_kJ_per_mol": -34.0, "centre": "Si2", "centre's_charge": 1.82, "centre's_neighbours": [{"atoms": "Si2–C5", "group": "CH₃, which leaves", "length_ang": 1.863, "bond_order": 0.77, "charge": -0.93}, {"atoms": "Si2–O1", "group": "OH", "length_ang": 1.701, "bond_order": 0.65, "charge": -0.95, "hydrogen_bonds_accepted": 0, "angle_from_the_leaving_atom": 100}, {"atoms": "Si2–O3", "group": "OH", "length_ang": 1.675, "bond_order": 0.71, "charge": -0.93, "hydrogen_bonds_accepted": 0, "angle_from_the_leaving_atom": 119}, {"atoms": "Si2–O4", "group": "OH", "length_ang": 1.674, "bond_order": 0.71, "charge": -0.93, "hydrogen_bonds_accepted": 0, "angle_from_the_leaving_atom": 119}, {"atoms": "Si2–F6", "group": "F", "length_ang": 2.177, "bond_order": 0.22, "charge": -0.71, "hydrogen_bonds_accepted": 1, "angle_from_the_leaving_atom": 85}]}, {"point": "intermediate 1", "what": "an adduct", "molecules": "SiCH₆O₃F⁻ + H₂O", "free_energy_at_25_C_kJ_per_mol": {"ωB97M-V": 8.6, "PBE0-D3(BJ)": 15.5, "r²SCAN-D4": 7.3, "LC-ωPBE-D3(BJ)": 17.7, "CCSD(T)": 5.9, "ωB97M-V in C-PCM": 10.1}, "energy_without_thermal_terms_by_ωB97M-V_kJ_per_mol": -42.2, "centre": "Si2", "centre's_charge": 1.82, "centre's_neighbours": [{"atoms": "Si2–C5", "group": "CH₃, which leaves", "length_ang": 1.88, "bond_order": 0.74, "charge": -0.93}, {"atoms": "Si2–O1", "group": "OH", "length_ang": 1.699, "bond_order": 0.69, "charge": -0.94, "hydrogen_bonds_accepted": 0, "angle_from_the_leaving_atom": 121}, {"atoms": "Si2–O3", "group": "OH", "length_ang": 1.699, "bond_order": 0.68, "charge": -0.94, "hydrogen_bonds_accepted": 0, "angle_from_the_leaving_atom": 121}, {"atoms": "Si2–O4", "group": "OH", "length_ang": 1.772, "bond_order": 0.54, "charge": -0.92, "hydrogen_bonds_accepted": 1, "angle_from_the_leaving_atom": 94}, {"atoms": "Si2–F6", "group": "F", "length_ang": 1.809, "bond_order": 0.42, "charge": -0.69, "hydrogen_bonds_accepted": 0, "angle_from_the_leaving_atom": 89}]}, {"point": "saddle 2", "what": "Between the two ends of its descents, Si2–C5 breaks, H8 moves from O1 to O7 and H14 moves from O7 to C5.", "unstable_mode_per_cm": "277i", "that_mode_mostly_changes": ["Si2–C5", "C5–H14"], "free_energy_at_25_C_kJ_per_mol": {"ωB97M-V": 124.6, "PBE0-D3(BJ)": 125.5, "r²SCAN-D4": 111.6, "LC-ωPBE-D3(BJ)": 143.2, "CCSD(T)": 122.8, "ωB97M-V in C-PCM": 121.7}, "energy_without_thermal_terms_by_ωB97M-V_kJ_per_mol": 78.3, "centre": "Si2", "centre's_charge": 1.93, "centre's_neighbours": [{"atoms": "Si2–C5", "group": "CH₃, which leaves", "length_ang": 2.771, "bond_order": 0.19, "charge": -1.07}, {"atoms": "Si2–O1", "group": "OH", "length_ang": 1.634, "bond_order": 0.77, "charge": -0.94, "hydrogen_bonds_accepted": 0, "angle_from_the_leaving_atom": 93}, {"atoms": "Si2–O3", "group": "OH", "length_ang": 1.648, "bond_order": 0.74, "charge": -0.91, "hydrogen_bonds_accepted": 0, "angle_from_the_leaving_atom": 76}, {"atoms": "Si2–O4", "group": "OH", "length_ang": 1.651, "bond_order": 0.73, "charge": -0.92, "hydrogen_bonds_accepted": 0, "angle_from_the_leaving_atom": 79}, {"atoms": "Si2–F6", "group": "F", "length_ang": 1.644, "bond_order": 0.56, "charge": -0.62, "hydrogen_bonds_accepted": 0, "angle_from_the_leaving_atom": 168}], "other_changing_bonds": [{"atoms": "C5–H14", "length_ang": 1.709, "bond_order": 0.21}, {"atoms": "O7–H14", "length_ang": 1.05, "bond_order": 0.64}]}, {"point": "the products' complex", "molecules": "SiH₄O₄F⁻ + CH₄", "free_energy_at_25_C_kJ_per_mol": {"ωB97M-V": -95.9, "PBE0-D3(BJ)": -82.0, "r²SCAN-D4": -99.0, "LC-ωPBE-D3(BJ)": -84.0, "CCSD(T)": -100.7, "ωB97M-V in C-PCM": -92.5}, "energy_without_thermal_terms_by_ωB97M-V_kJ_per_mol": -142.9, "centre": "Si2", "centre's_charge": 1.9, "centre's_neighbours": [{"atoms": "Si2–C5", "group": "CH₄, which leaves", "length_ang": 4.157, "bond_order": 0, "charge": -0.67}, {"atoms": "Si2–O1", "group": "OH", "length_ang": 1.73, "bond_order": 0.58, "charge": -0.97, "hydrogen_bonds_accepted": 0}, {"atoms": "Si2–O3", "group": "OH", "length_ang": 1.69, "bond_order": 0.68, "charge": -0.94, "hydrogen_bonds_accepted": 0}, {"atoms": "Si2–O4", "group": "OH", "length_ang": 1.686, "bond_order": 0.68, "charge": -0.94, "hydrogen_bonds_accepted": 0}, {"atoms": "Si2–F6", "group": "F", "length_ang": 1.791, "bond_order": 0.44, "charge": -0.68, "hydrogen_bonds_accepted": 0}, {"atoms": "Si2–O7", "group": "OH", "length_ang": 1.69, "bond_order": 0.68, "charge": -0.94, "hydrogen_bonds_accepted": 0}]}], "barrier": {"at_25_C_kJ_per_mol": {"ωB97M-V": 134.8, "PBE0-D3(BJ)": 139.3, "r²SCAN-D4": 130.3, "LC-ωPBE-D3(BJ)": 149.8, "CCSD(T)": 133.5, "ωB97M-V in C-PCM": 135.3}, "range_over_the_methods_kJ_per_mol": 19.5, "that_range_as_percent_of_ωB97M-V's_barrier": 14, "by_ωB97M-V_it_runs": "from the reactants' complex to saddle 2", "its_parts_by_ωB97M-V_kJ_per_mol": {"energy_in_a_vacuum": 100.2, "the_continuum": 37.0, "zero_point_energy": -6.1, "thermal_enthalpy": -1.9, "minus_T_times_entropy": 5.6}, "the_same_rise_by_the_structures'_B3LYP-D4_kJ_per_mol": 171.2}, "rates": [{"celsius": 25, "barrier_by_ωB97M-V_kJ_per_mol": 134.8, "log10_of_the_rate_per_second_with_1_mol_per_L_of_etchant": {"ωB97M-V": -10.8, "PBE0-D3(BJ)": -11.6, "r²SCAN-D4": -10.0, "LC-ωPBE-D3(BJ)": -13.5, "CCSD(T)": -10.6, "ωB97M-V in C-PCM": -10.9}, "log10_of_the_dilute_rate_constant_from_the_separate_reactants_by_ωB97M-V_L_per_mol_s": -9.0}, {"celsius": 80, "barrier_by_ωB97M-V_kJ_per_mol": 135.5, "log10_of_the_rate_per_second_with_1_mol_per_L_of_etchant": {"ωB97M-V": -7.2, "PBE0-D3(BJ)": -7.8, "r²SCAN-D4": -6.5, "LC-ωPBE-D3(BJ)": -9.6, "CCSD(T)": -7.0, "ωB97M-V in C-PCM": -7.2}}], "net_reaction": {"about": "That bond's reaction with the neutral reagent, between separate molecules in the continuum with no explicit water, each at 1 mol/L but for water, which is pure. Against eight measured equilibria, ωB97M-V's net reactions are 28 kJ/mol (109%) too favourable for the four in which HF replaces a borate's OH, and 6 (47%) off on average for the rest. Against the NBS tables (Wagman et al., J. Phys. Chem. Ref. Data 11, Suppl. 2, 1982), ωB97M-V in SMD hydrates a lone HF 14 kJ/mol (43%) too weakly, and a water 4 kJ/mol (16%) too strongly, which by itself makes the side with HF too high.", "smiles": "C[Si](O)(O)O + F >> C + O[Si](O)(O)F", "free_energy_at_25_C_kJ_per_mol": {"ωB97M-V": -133.4, "PBE0-D3(BJ)": -126.5, "r²SCAN-D4": -139.9, "LC-ωPBE-D3(BJ)": -127.5, "CCSD(T)": -135.2, "ωB97M-V in C-PCM": -139.3}, "energy_without_thermal_terms_by_ωB97M-V_kJ_per_mol": -130.0}, "starts_in_the_search": 9069, "doubts": ["Some of these results are doubtful; see the notes after them."], "series": ["Si–CH₃, with OH or F on the centre, in which what changes is the number of F groups on the centre", "Si–CH₃, with OH or OSiH₃ on the centre, in which what changes is the number of OSiH₃ groups on the centre", "Si–CH₃, with OH or CH₃ on the centre, in which what changes is the number of CH₃ groups on the centre", "Si(OH)₃ bound to an organic group, in which what changes is the group that leaves", "Si(OH)₃ bound to a bridging C, in which what changes is the group that leaves", "Si(OH)₃–CH₃ with each etchant"], "structures_ang": {"the separate cluster": ["C -1.303 -0.130 0.599", "Si 0.368 -0.042 -0.171", "O 1.531 -0.867 0.659", "O 0.465 -0.794 -1.636", "O 0.737 1.563 -0.290", "H -1.301 0.343 1.595", "H -1.620 -1.178 0.714", "H -2.048 0.391 -0.025", "H 1.711 -0.606 1.575", "H -0.128 -0.497 -2.342", "H 1.587 1.818 -0.679"], "the reactants' complex": ["O -0.006 1.358 -0.593", "Si -0.248 0.277 0.611", "O -0.729 -1.192 0.049", "O 1.193 -0.027 1.396", "C -1.525 0.929 1.774", "F 1.310 0.510 -2.547", "O 0.744 -1.925 -2.108", "H 0.544 1.053 -1.397", "H 1.028 -0.981 -2.335", "H 1.719 0.740 1.665", "H -2.481 1.102 1.255", "H -1.702 0.220 2.598", "H -1.197 1.886 2.213", "H -0.208 -1.560 -0.714", "H 1.559 -2.390 -1.868"], "saddle 1": ["O 1.907 0.912 1.574", "Si 0.833 0.581 0.296", "O 1.934 -0.150 -0.732", "O 0.422 2.162 -0.067", "C -0.402 -0.483 1.198", "F -0.447 0.241 -1.431", "O -2.290 -1.561 -1.636", "H 2.671 1.456 1.337", "H 1.497 -0.377 -1.568", "H -0.178 2.174 -0.830", "H -0.428 -1.497 0.770", "H -0.151 -0.568 2.267", "H -1.417 -0.066 1.112", "H -1.575 -0.870 -1.533", "H -2.375 -1.954 -0.756"], "intermediate 1": ["O -0.536 2.193 -0.637", "Si -0.050 0.565 -0.625", "O 1.552 0.207 -1.064", "O 0.422 0.702 1.078", "C -1.281 -0.816 -0.294", "F -0.472 0.499 -2.382", "O 1.380 -1.531 2.232", "H -0.835 2.466 -1.516", "H 1.643 0.101 -2.022", "H 1.066 1.406 1.240", "H -1.353 -1.095 0.767", "H -2.285 -0.519 -0.641", "H -1.004 -1.716 -0.868", "H 1.014 -0.705 1.810", "H 0.740 -1.757 2.923"], "saddle 2": ["O -1.100 1.158 1.100", "Si 0.522 0.999 0.975", "O 1.242 -0.163 1.896", "O 1.238 1.507 -0.423", "C 0.305 -1.290 -0.571", "F 0.974 2.270 1.914", "O -2.103 -0.052 -1.029", "H -1.629 0.767 0.354", "H 1.149 -1.058 1.535", "H 1.116 0.823 -1.104", "H 0.025 -2.050 0.189", "H 1.412 -1.264 -0.587", "H 0.032 -1.750 -1.544", "H -1.130 -0.421 -0.897", "H -2.054 0.525 -1.807"], "the products' complex": ["O -0.583 1.608 0.420", "Si 0.356 1.021 -0.910", "O -0.827 -0.101 -1.356", "O 0.357 2.574 -1.567", "C -0.811 -1.813 1.899", "F 1.329 0.482 -2.314", "O 1.610 0.501 0.097", "H -0.801 0.915 1.056", "H -0.559 -0.635 -2.117", "H 0.845 2.615 -2.401", "H -0.332 -2.300 1.037", "H -1.714 -1.284 1.561", "H -1.086 -2.570 2.647", "H -0.111 -1.091 2.345", "H 2.326 0.077 -0.397"]}, "notes_on_the_results": {"doubts": ["The structures' own method gives a barrier 36 kJ/mol higher, so ωB97M-V's own saddle may lie elsewhere."]}, "run_times": ["search by a learned potential (OrbMol-v2) plus a model of solvation, 2 runs (11 to 15 atoms): 84 to 1,094 s each on 16 vCPUs (AMD EPYC).", "convergence of saddles, with the descents to their ends, by B3LYP-D4 in C-PCM water, in PySCF, 2 runs (15 atoms): 327 to 429 s each on 4 vCPUs (AMD EPYC, Intel Xeon).", "relaxation of the lowest candidates by B3LYP-D4 in C-PCM water, in PySCF, 8 runs (2 to 15 atoms): 12 to 352 s each on 4 vCPUs (AMD EPYC, Intel Xeon).", "vibrations by B3LYP-D4 in C-PCM water, in PySCF, 5 runs (15 atoms): 114 to 212 s each on 16 vCPUs (AMD EPYC, Intel Xeon).", "vibrations by B3LYP-D4 in C-PCM water, in PySCF, 5 runs (2 to 11 atoms): 7 to 157 s each on 4 vCPUs (AMD EPYC).", "search by a learned potential (OrbMol-v2) plus a model of solvation, 4 runs (2 to 8 atoms): 11 to 142 s each on 4 vCPUs (AMD EPYC).", "def2-TZVPD single points in PySCF, in four functionals in SMD water, and in ωB97M-V also in C-PCM and a vacuum, 10 runs (2 to 15 atoms): 11 to 282 s each on 4 vCPUs (AMD EPYC, Intel Xeon)."]}